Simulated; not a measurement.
{"formula": "MgO", "space_group": "Fm-3m", "property": "the elastic constants, and the bulk, shear and Young's moduli, in a hybrid", "method": {"name": "small strains in a hybrid, starting from the crystal as relaxed in B3LYP", "program": "dft", "run_in": "B3LYP", "as_run": ["The DFT code strained the relaxed crystal in B3LYP. Its stresses are corrected for a coarse k-mesh by runs of r²SCAN."], "in_general": "The crystal is strained slightly along each independent direction, in the hybrid that relaxed it and its own magnetic order. Each cell's atoms are relaxed on a coarse k-mesh, and r²SCAN's change of stress on a fine one corrects for that, except in a magnetic or correlated insulator, or where a strain nearly closes r²SCAN's gap. The moduli are Hill's means at 0 K. The DFT code relaxes the crystal and each strained cell's atoms, and gives the stresses. Our own scripts combine them and fit the constants."}, "notes": ["The DFT code strained the relaxed crystal in B3LYP. Its stresses are corrected for a coarse k-mesh by runs of r²SCAN."], "structure": {"cell": {"a": 4.223}, "sites": [["Mg", "4a", 0, 0, 0], ["O", "4b", 0.5, 0.5, 0.5]], "relaxed_in": "B3LYP", "starting_structure": "a measured one from the Crystallography Open Database"}, "values": {"bulk_modulus_in_GPa": 162, "shear_modulus_in_GPa": 127, "Young's_modulus_in_GPa": 301}, "notes_on_the_results": {"notes": ["Elastic constants in GPa (atoms relaxed under strains of about 1%): C₁₁ = 286, C₁₂ = 100, C₄₄ = 156.", "A polycrystal, by Hill's mean: bulk modulus 162 GPa, shear modulus 127 GPa, Young's modulus 301 GPa, Poisson's ratio 0.19.", "Held at the hybrid's lattice and not its own, and with its atoms relaxed, r²SCAN gives a bulk modulus of 158 GPa and a shear modulus of 130 GPa."]}, "run_times": {"this_calculation": ["r²SCAN relaxation in a fixed cell for the elastic constants, 3 runs (2 atoms, 10×10×10 k-mesh, 1 step): 2 to 4 s each on 4 vCPUs (AMD EPYC), summing to 10 s.", "B3LYP relaxation in a fixed cell for the elastic constants, 2 runs (2 atoms, 6×6×6 k-mesh, 1 step): 2 s each on 16 vCPUs (AMD EPYC).", "r²SCAN single point for the elastic constants, 4 runs (2 atoms): from 1 s (6×6×6 k-mesh) to 3 s (10×10×10 k-mesh) on 4 vCPUs (AMD EPYC), summing to 8 s.", "Together these used 2.3 vCPU-minutes."]}}